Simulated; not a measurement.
{"formula": "Sc2MgIn2", "space_group": "P4/mbm", "property": "Bader charges", "method": {"name": "r²SCAN, with Bader's analysis of the density", "program": "our DFT code", "known_error": "In our tests on over 100 crystals, our DFT code's and VASP's mean charges of an element differed by 0.01 e in the median, and by about 0.3 e at most, in perchlorates, where our DFT code's match a calculation with all the electrons."}, "notes": ["A Bader charge is not an oxidation state: in a salt it's usually smaller, and in an alloy it also counts how the atoms share the space.", "Our own script averages the atoms' charges, and gives any maximum of the density on a bond between two like atoms of a non-metal or metalloid to those atoms.", "Electrons between the atoms, as in an electride, count as an atom's unless the density has a maximum there."], "values": {"mean_charges_e": {"Sc": 1.41, "Mg": 1.26, "In": -2.04}, "mean_basin_volumes_Å3": {"Sc": 14.2, "Mg": 10.5, "In": 39.2}}, "structure": {"cell": {"a": 7.533, "c": 4.138}, "sites": [["Sc", "4g", 0.1686, 0.6686, 0], ["Mg", "2b", 0, 0, 0.5], ["In", "4h", 0.3663, 0.8663, 0.5]], "relaxed_in": "r²SCAN", "starting_structure": "a calculated one from the Alexandria database"}, "ground_state": {"method": "r²SCAN", "program": "our DFT code", "energy_above_hull_meV_per_atom": 67, "magnetic_order": "none"}, "run_times": {"this_property": ["Our DFT code, r²SCAN single point with Bader charges (10 atoms, 384 k-points): 22 s on 4 vCPUs (AMD EPYC)."]}}